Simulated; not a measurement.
{"formula": "MgPt5Ga", "space_group": "P4/mmm", "property": "orbital make-up of the electronic states", "method": {"name": "r²SCAN, with Löwdin's projections of the states", "program": "our DFT code", "known_error": "In our tests on 61 crystals, our DFT code and VASP agreed within 0.05 eV on a centre and 1 point on a share nine times in ten, but another choice of orbitals often changes a share by 10 to 60% of itself, and typically moves a centre by 0.1 eV, or by 0.3 for an early metal's d and 0.7 for a metal's p."}, "notes": ["Our DFT code projects the states on free atoms' orbitals, made orthogonal by Löwdin's method, and our own script averages over energy, so counts and shares are approximate.", "A shell's centre is the mean energy of the middle 80% of its filled states, over all its element's atoms, and its marks are the means around their 10% and 90% points. Its count includes its share of the bonds, so a formally empty shell has one too.", "Energies are from the Fermi level, and states are counted down to −12 eV, or −17 for Ga 4s and Ga 4p. A shell may have gaps between its marks, so its centre is a mean and needn't be a level. Weight in a distant band can pull a mark far out, and the centre too.", "Densities of states are of both spins, and are converged to about 5%, except beside narrow peaks and in dips. Those at the Fermi level are averaged over about 0.1 eV, so beside a steep edge they take in its tail.", "The rest of the states lies in shells that aren't named, such as most elements' outer s, or in no orbital, as between the atoms. Most metals' empty p shells aren't projected on, so their neighbours' counts and shares take in part of that weight.", "These states are calculated without spin–orbit coupling, which would split Pt 5d."], "structure": {"cell": {"a": 3.921, "c": 7.239}, "sites": [["Mg", "1a", 0, 0, 0], ["Pt", "1c", 0.5, 0.5, 0], ["Pt", "4i", 0, 0.5, 0.2757], ["Ga", "1d", 0.5, 0.5, 0.5]], "relaxed_in": "r²SCAN", "starting_structure": "a calculated one from the Alexandria database"}, "values": {"filled_shells": {"Pt 5d": {"electrons_per_atom": 9.1, "centre_eV": -2.99, "lower_mark_eV": -5.2, "upper_mark_eV": -0.9}, "Ga 4s": {"electrons_per_atom": 1.2, "centre_eV": -7.25, "lower_mark_eV": -9.3, "upper_mark_eV": -2.2}, "Ga 4p": {"electrons_per_atom": 2.3, "centre_eV": -3.83, "lower_mark_eV": -6.9, "upper_mark_eV": -0.6}}, "states_at_the_fermi_level_per_eV_per_atom": 0.81, "mean_states_per_eV_per_atom_in_ranges_from_the_fermi_level": {"−1.5 to 0 eV": 1.07, "−0.3 to 0 eV": 0.89, "0 to 0.3 eV": 0.62, "0 to 1.5 eV": 0.28}, "shares_at_the_fermi_level_percent": {"Pt 5d": 76, "Ga 4p": 7, "Ga 4s": 2, "the rest": 16}, "states_at_the_fermi_level_per_eV_per_atom_of_its_element": {"Pt 5d": 0.85, "Ga 4s": 0.097, "Ga 4p": 0.39}}, "ground_state": {"method": "r²SCAN", "program": "our DFT code", "energy_above_hull_meV_per_atom": 82, "magnetic_order": "none"}, "notes_on_the_results": {"notes": ["Within 1.5 eV of the Fermi level the density of states, per eV and atom and averaged over about 0.1 eV, is highest (1.86) at −1.35 eV. Within 1.5 eV of the Fermi level it is lowest (0.079) at +1.25 eV."]}, "run_times": {"this_property": ["Our DFT code, r²SCAN single point with density of states (7 atoms, 405 k-points, 2,601-point k-mesh for the density of states): 20 s on 4 vCPUs (AMD EPYC)."]}}